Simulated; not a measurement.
{"formula": "SrTiN2", "space_group": "P4/nmm", "property": "point defect", "of": {"defect": "Li on Sr's site"}, "method": {"name": "HSE06 supercell at one k-point, with the atoms held where r²SCAN left them after a search in PBEsol, and corrected for its size", "program": "VASP 6.6.1, with our DFT code for the band gap and the permittivities, and pydefect 0.10.1 for the correction", "known_error": "Only two deep acceptors' levels were checked, which were 0.06 and 0.13 eV deeper than measured."}, "notes": ["Charges from +1 to −1 were calculated, in a supercell of 64 atoms whose images lie 10.9 Å apart. There, at one mean-value k-point, away from Γ, VASP relaxed ten defect structures with PBEsol, and then, with r²SCAN, the best at each charge that the defect held. A relaxation stops, often at its first step in the second functional, once it is predicted to gain under 4 meV more in the first or 8 meV in the second, and that gain is counted. One that runs out of steps may have up to 50 meV left. The size correction (after Kumagai and Oba) uses a static permittivity of 19 to 28 by axis.", "Only the nearest neighbours are listed, so longer bonds may be left out.", "A shallow level's depth isn't the hybrid's own, since the model takes its mass and permittivity from the study in r²SCAN.", "The remaining notes are on the crystal's structure and ground state.", "The gap in r²SCAN is typically 20 to 30% too narrow, by our tests."], "caution": "Some of these results are doubtful; see the notes after them.", "structure": {"origin_choice": 2, "cell": {"a": 3.879, "c": 7.706}, "sites": [["Sr", "2c", 0.25, 0.25, 0.3382], ["Ti", "2c", 0.25, 0.25, 0.9133], ["N", "2a", 0.75, 0.25, 0], ["N", "2c", 0.25, 0.25, 0.6765]], "relaxed_in": "r²SCAN", "starting_structure": "a calculated one from the Materials Project"}, "values": {"host_band_gap_eV": 1.96, "stable_charges": [0, -1], "transition_levels": [{"charges": "0/-1", "above_valence_band_eV": 0.01, "below_conduction_band_eV": 1.94, "kind": "shallow acceptor"}]}, "ground_state": {"method": "r²SCAN", "program": "our DFT code", "energy_above_hull_meV_per_atom": 0, "magnetic_order": "none"}, "notes_on_the_results": {"notes": ["VASP then ran HSE06 on two of the defect's structures and on the perfect cell, with the atoms held. Those are the states that were stable in r²SCAN or might become so, and the hybrid hasn't tested any other charge. The valence-band top is the perfect cell's highest level, moved by r²SCAN's step from its k-point to the true top, and the gap of 2.0 eV is HSE06's by our DFT code.", "As the Fermi level rises through the gap, the defect's charge goes from 0 to −1. (0/−1) is shallow: no deeper state of its hole was found, and a hydrogen-like model with a calculated band mass of 0.62 free-electron masses binds it by roughly 0.014 eV. No positive state was found to be stable in the gap.", "Counting from the valence-band top, the study from r²SCAN's energies, in the same gap, has (0/−1) shallow, about 0.014 eV from the valence-band top by a hydrogen-like model.", "At a charge of −1, it has 3 N at 2.31 to 2.38 Å, where Sr had 5 N at 2.61 to 2.75 Å (of which 2 N are now 3.30 to 3.34 Å away), and lies 0.6 Å off the site.", "In HSE06 some of the charge is in a band at a charge of 0, so that state is left out.", "These further numbers aren't settled. A state at a charge of 0 isn't counted, since some of the charge is in a band. If it is counted, then by HSE06's own states, at 0 and −1, (0/−1) lies 0.19 eV above the valence-band top. The energy of so spread a hole depends on the cell. At its one k-point, the perfect crystal's highest filled level lies 0.07 eV below the valence-band top, and the hole gains up to 0.14 eV by exchange with itself."]}, "run_times": {"this_property": ["Our DFT code, r²SCAN single point (8 atoms, 72 k-points): 4 s on 4 vCPUs (AMD EPYC).", "Our DFT code, HSE06 single point with band energies (8 atoms, 128 k-points, bands at 4 k-points): 36 s on 16 vCPUs (Intel Xeon).", "Our DFT code, r²SCAN single point with band energies (8 atoms, 216 k-points, bands at 4 k-points): 6 s on 4 vCPUs (Intel Xeon 6975P-C).", "Our DFT code, r²SCAN DFPT Γ-point phonons, permittivity and Born charges with their ground state (8 atoms, 192 k-points, further k-points of its own for the field's response): 53 s on 4 vCPUs (Intel Xeon 6975P-C).", "pydefect, finite-size charge corrections, 10 runs: 2 to 3 s each on 4 vCPUs, summing to 22 s.", "Its runs, timed or not, include those on the perfect crystal, and the semilocal search for the defect's structures."]}}